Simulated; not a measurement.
{"formula": "Y2Pd3Ag2", "space_group": "C2/m", "property": "Bader charges", "method": {"name": "r²SCAN, with Bader's analysis of the density", "program": "our DFT code", "known_error": "In our tests on over 100 crystals, our DFT code's and VASP's mean charges of an element differed by 0.01 e in the median, and by about 0.3 e at most, in perchlorates, where our DFT code's match a calculation with all the electrons."}, "notes": ["A Bader charge is not an oxidation state: in a salt it's usually smaller, and in an alloy it also counts how the atoms share the space.", "Our own script averages the atoms' charges, and gives any maximum of the density on a bond between two like atoms of a non-metal or metalloid to those atoms.", "Electrons between the atoms, as in an electride, count as an atom's unless the density has a maximum there."], "structure": {"cell": {"a": 9.531, "b": 4.091, "c": 6.852, "beta": 96.83}, "sites": [["Y", "4i", 0.4198, 0, 0.2494], ["Pd", "2a", 0, 0, 0], ["Pd", "4i", 0.2881, 0, 0.856], ["Ag", "4i", 0.1426, 0, 0.4233]], "relaxed_in": "r²SCAN", "starting_structure": "a calculated one from the Alexandria database"}, "values": {"mean_charges_e": {"Y": 1.69, "Pd": -0.72, "Ag": -0.61}, "mean_basin_volumes_Å3": {"Y": 14.4, "Pd": 20.0, "Ag": 21.9}}, "ground_state": {"method": "r²SCAN", "program": "our DFT code", "energy_above_hull_meV_per_atom": 57, "magnetic_order": "none"}, "run_times": {"this_property": ["Our DFT code, r²SCAN single point with Bader charges (7 atoms, 768 k-points): 15 s on 16 vCPUs (AMD EPYC)."]}}